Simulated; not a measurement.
{"formula": "Rh2Pt9Cu", "space_group": "P4/mmm", "property": "plasma frequency and Fermi velocity", "method": {"name": "r²SCAN", "program": "The DFT code and BoltzTraP2 26.3.1", "known_error": "In our tests on 28 metals, its plasma frequencies missed the measured ones by 13% in the median and were mostly too high, most of all in the magnets Fe and FeSn, at 1.7 and 2.6 times the measured."}, "notes": ["BoltzTraP2 interpolated the bands from 1836 irreducible k-points. The sums over the Fermi surface are at 300 K, without spin–orbit coupling. The plasma frequency is Drude's, unscreened. All electrons are taken to have one mean free path λ, which isn't calculated. Correlations that make electrons heavier are left out.", "These are the figures of the magnetic order that is given, and can change much with that order.", "The remaining notes are on the crystal's structure and ground state.", "The magnetic orders were compared without spin–orbit coupling, which is strong on Rh, and can change which is lowest."], "caution": "The crystal's structure or ground state is in some doubt; see the notes after the results.", "structure": {"cell": {"a": 3.891, "c": 11.7}, "sites": [["Rh", "2g", 0, 0, 0.3347], ["Pt", "1c", 0.5, 0.5, 0], ["Pt", "2e", 0, 0.5, 0.5], ["Pt", "2h", 0.5, 0.5, 0.3297], ["Pt", "4i", 0, 0.5, 0.1632], ["Cu", "1a", 0, 0, 0]], "relaxed_in": "r²SCAN", "starting_structure": "a calculated one from the Alexandria database"}, "values": {"plasma_frequency_eV": 4.85, "rms_fermi_velocity_1e5_m_per_s": 3.21, "resistivity_times_mean_free_path_1e-16_ohm_m2": 7.78, "lowest_plasma_frequency_eV": 4.19, "highest_plasma_frequency_eV": 5.15, "resistivity_times_mean_free_path_along_best_axis_1e-16_ohm_m2": 6.75, "resistivity_times_mean_free_path_along_worst_axis_1e-16_ohm_m2": 11.2}, "ground_state": {"method": "r²SCAN", "program": "dft", "energy_above_hull_meV_per_atom": 12, "magnetic_order": "antiferromagnetic"}, "notes_on_the_results": {"notes": ["The plasma frequency is 5.15 eV in the ab plane and 4.19 along c, with a root mean square of 4.85. On their own k-mesh, these sums have 1.29 states per eV and atom at the Fermi level.", "The resistivity times λ is 6.75 × 10⁻¹⁶ Ω m² in the ab plane and 11.2 along c, with a harmonic mean of 7.78.", "The remaining notes are on the crystal's structure and ground state.", "DFT often gives a metal weak moments that the real one lacks, so this one's may not be real.", "Spin–orbit coupling takes the ground state's largest spin moment from 0.61 to 0.16 μB."]}, "run_times": {"this_property": ["r²SCAN single point with band energies, 14 runs (12 atoms, 486 k-points, spin-polarised): from 26 s (bands at 56 k-points) to 2.6 min (bands at 367 k-points) on 16 vCPUs, summing to 20 min.", "BoltzTraP2, band interpolation and Boltzmann transport, 5 runs (12 atoms, 28 bands): from 7 s (56 irreducible k-points) to 40 s (1,836 irreducible k-points) on 4 vCPUs (AMD EPYC), summing to 84 s.", "Together these used 5.4 vCPU-hours."]}}